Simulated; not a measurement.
{"formula": "SrRuIrAs2", "space_group": "I-4m2", "property": "surface energy and work function", "of": {"face": "(1 0 1)", "terminations": ["half a plane of Sr, with Ru at 0.97 Å beneath it as cut", "half a plane of Sr, with Ir at 0.97 Å beneath it as cut"]}, "method": {"name": "r²SCAN on a slab", "program": "dft"}, "notes": ["The cut leaves half of one plane on each side, and a face that ends in a whole plane can have very different values.", "The cut breaks 15.4 Sr–As (3.36 Å), 7.7 Ru–Ir (2.91 Å), 3.9 Ir–As (2.43 Å) and 3.9 Ru–As (2.43 Å) bonds per nm², for the two new faces together.", "The slab's two sides differ, so its energy and stress are their means, and any pair of numbers is in the order of the terminations.", "The slab is bare and stoichiometric. A learned potential (PET-OMat) chose its cut and starting positions, from which r²SCAN relaxed it, with its middle held.", "The values leave out spin–orbit coupling."], "caution": "Some of these results are doubtful; see the notes after them.", "values": {"mean_surface_energy_J_per_m2": null, "work_function_eV": null}, "structure": {"cell": {"a": 4.109, "c": 11.952}, "sites": [["Sr", "2a", 0, 0, 0], ["Ru", "2c", 0, 0.5, 0.25], ["Ir", "2d", 0, 0.5, 0.75], ["As", "4e", 0, 0, 0.3592]], "relaxed_in": "r²SCAN", "starting_structure": "a calculated one from the Open Quantum Materials Database", "slab": {"atoms": 40, "thickness_A": 15.5, "surface_cell": {"a": 4.11, "b": 12.64, "gamma": 90.0}}}, "ground_state": {"method": "r²SCAN", "program": "dft", "energy_above_hull_meV_per_atom": 0, "magnetic_order": "none"}, "notes_on_the_results": {"notes": ["More than 3.5 Å below the face, neighbouring atoms move 0.5 Å against each other as the slab relaxes, so it may no longer be a piece of this crystal. So its figures are unreliable, and none is given as a value."], "on_the_method": {"known_error": "None applies, since it gives no value."}}, "run_times": {"this_property": ["The learned potential PET-OMat, first guess at the structure, which DFT may not use (5 atoms): 8 s on 4 vCPUs (AMD EPYC).", "The learned potential PET-OMat, screening and relaxations of candidate slabs, 3 runs (at most 112 atoms): from 34 s (1 face) to 2.5 min (12 faces) on 16 vCPUs, summing to 4.2 min.", "r²SCAN relaxation in a fixed cell, 4 runs (cell with vacuum): from 63 s (30 atoms, 49 k-points, 5 steps) to 2.2 min (40 atoms, 27 k-points, 8 steps) on 16 vCPUs (AMD EPYC), summing to 6.1 min.", "r²SCAN single point, 6 runs: from 29 s (10 atoms, 1,100 k-points) to 99 s (40 atoms, 70 k-points, cell with vacuum) on 16 vCPUs (AMD EPYC), summing to 6.4 min.", "r²SCAN single point, 2 runs (5 atoms): 72 s (3,332 k-points) and 93 s (2,254 k-points) on 4 vCPUs (AMD EPYC).", "Together these used 4.6 vCPU-hours.", "These runs were for 4 cuts of its faces together."]}}